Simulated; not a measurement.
{"series": "on amorphous SiO₂ with 4.1 OH per nm²: first MBr₄ binds at O–H and loses Br as HBr; and in this step the grafted group loses Br as HBr to another O–H", "what_changes": "the central atom M", "about": "These values are gathered from the members' own records, and the series may have further members that aren't given here. A pair of members is compared in the methods that have both. The methods disagree on it if two put it in opposite orders, each by more than any stated margin, and it's otherwise too close to tell if one is within that margin. Signs are counted likewise. A percentage is null where the mean size is within the margin. Agreement between methods doesn't show that they're right.", "quantities": [{"quantity": "the barrier from the lowest earlier minimum on the surface to the saddle, in eV", "methods_and_checks": ["Plane-wave PAW DFT on slabs in VASP 6.6.1, with no zero-point terms. A learned potential proposed the structures, r²SCAN+rVV10 converged them, and any other method is a single point on those. This sort of step missed our check against measurements. Against 4 measured apparent activation energies, of silanes with silica's OH and of water with Al–CH₃, with zero-point terms added, r²SCAN+rVV10 was off by 0.27 eV on average (31% of their mean size), and too low in 2. On the same structures the error was 0.26 eV (30%) in HSE06-D3(BJ), 0.28 eV (33%) in rev-vdW-DF2, 0.48 eV (56%) in RPBE. Of 5 differences over 0.3 eV between those cases, r²SCAN+rVV10 had the right sign in 3, and was off by 0.45 eV (55%) on average. One reference was measured in supercritical CO₂, and one is our slope through two measured rates. No barrier of a metal precursor, or on a nitride, was checked. As a rough test of energies, one molecule's ligand exchanges in r²SCAN+rVV10 released this share of a whole cycle's measured heat, which includes the film's condensation: 72% for Al₂O₃. These checks, and any counts of repeated searches, are from calculations in our DFT code, another code. On our DFT code's structures for 81 cases, VASP's barriers and energies differed from that code's by a mean 0.016 eV in r²SCAN+rVV10 (1.4% of their mean size), by 0.009 eV or less in HSE06-D3(BJ) and RPBE (under 1%), and by 0.031 eV in rev-vdW-DF2 (3%). In the 38 quickest of 64 cases that were repeated whole, r²SCAN+rVV10's values differed by a median 0.013 eV (1%). But three of those searches ended with another path or site, and had values up to fourfold, or 1.5 eV, apart. RPBE has no dispersion term, so can put a state that dispersion binds, as it does a large adsorbed molecule, far too high. The methods' agreement is therefore also counted without it. A value “on a cluster” is a hybrid's on the slab, corrected to the named method on a cluster that is cut from it, and so isn't independent of that hybrid's."], "members": [{"member": "Ge", "note": "Its first exchange was kept to paired silanols, and so may be at another site than that exchange's own record has. It lies at whichever site of one amorphous patch its own search chose, so a difference from another member can be that of their sites.", "r²SCAN+rVV10": 1.17, "HSE06-D3(BJ)": 1.35, "rev-vdW-DF2": 1.16, "RPBE": 1.4, "ωB97M-V on a cluster": 1.43}, {"member": "Zr", "note": "Its first exchange was kept to paired silanols, and so may be at another site than that exchange's own record has. It lies at whichever site of one amorphous patch its own search chose, so a difference from another member can be that of their sites.", "r²SCAN+rVV10": 0.69, "CCSD(T) on a cluster": 0.74, "HSE06-D3(BJ)": 0.69, "rev-vdW-DF2": 0.6, "RPBE": 0.82, "ωB97M-V on a cluster": 0.77}], "agreement": {"margin": 0.03, "all methods but RPBE and ωB97M-V on a cluster and CCSD(T) on a cluster": {"on_each_member's_sign": {"agree": 2, "disagree": 0}, "on_each_pair's_order": {"agree": 1, "disagree": 0}}, "all methods": {"on_each_member's_sign": {"agree": 2, "disagree": 0}, "on_each_pair's_order": {"agree": 1, "disagree": 0}}, "HSE06-D3(BJ) against r²SCAN+rVV10": {"on_each_member's_sign": {"agree": 2, "disagree": 0}, "on_each_pair's_order": {"agree": 1, "disagree": 0}, "mean_difference": 0.09, "mean_absolute_difference_as_percent_of_the_mean_size": 9.7, "mean_absolute_difference_in_changes_between_members_as_percent_of_their_mean_size": 37.5}, "rev-vdW-DF2 against r²SCAN+rVV10": {"on_each_member's_sign": {"agree": 2, "disagree": 0}, "on_each_pair's_order": {"agree": 1, "disagree": 0}, "mean_difference": -0.05, "mean_absolute_difference_as_percent_of_the_mean_size": 5.4, "mean_absolute_difference_in_changes_between_members_as_percent_of_their_mean_size": 16.7}, "RPBE against r²SCAN+rVV10": {"on_each_member's_sign": {"agree": 2, "disagree": 0}, "on_each_pair's_order": {"agree": 1, "disagree": 0}, "mean_difference": 0.18, "mean_absolute_difference_as_percent_of_the_mean_size": 19.4, "mean_absolute_difference_in_changes_between_members_as_percent_of_their_mean_size": 20.8}, "ωB97M-V on a cluster against r²SCAN+rVV10": {"on_each_member's_sign": {"agree": 2, "disagree": 0}, "on_each_pair's_order": {"agree": 1, "disagree": 0}, "mean_difference": 0.17, "mean_absolute_difference_as_percent_of_the_mean_size": 18.3, "mean_absolute_difference_in_changes_between_members_as_percent_of_their_mean_size": 37.5}}}, {"quantity": "the largest rise on the whole way from the reactants to the products, any desorption included, in eV", "methods_and_checks": ["Plane-wave PAW DFT on slabs in VASP 6.6.1, with no zero-point terms. A learned potential proposed the structures, r²SCAN+rVV10 converged them, and any other method is a single point on those. This sort of step missed our check against measurements. Against 4 measured apparent activation energies, of silanes with silica's OH and of water with Al–CH₃, with zero-point terms added, r²SCAN+rVV10 was off by 0.27 eV on average (31% of their mean size), and too low in 2. On the same structures the error was 0.26 eV (30%) in HSE06-D3(BJ), 0.28 eV (33%) in rev-vdW-DF2, 0.48 eV (56%) in RPBE. Of 5 differences over 0.3 eV between those cases, r²SCAN+rVV10 had the right sign in 3, and was off by 0.45 eV (55%) on average. One reference was measured in supercritical CO₂, and one is our slope through two measured rates. No barrier of a metal precursor, or on a nitride, was checked. As a rough test of energies, one molecule's ligand exchanges in r²SCAN+rVV10 released this share of a whole cycle's measured heat, which includes the film's condensation: 72% for Al₂O₃. These checks, and any counts of repeated searches, are from calculations in our DFT code, another code. On our DFT code's structures for 81 cases, VASP's barriers and energies differed from that code's by a mean 0.016 eV in r²SCAN+rVV10 (1.4% of their mean size), by 0.009 eV or less in HSE06-D3(BJ) and RPBE (under 1%), and by 0.031 eV in rev-vdW-DF2 (3%). In the 38 quickest of 64 cases that were repeated whole, r²SCAN+rVV10's values differed by a median 0.013 eV (1%). But three of those searches ended with another path or site, and had values up to fourfold, or 1.5 eV, apart. RPBE has no dispersion term, so can put a state that dispersion binds, as it does a large adsorbed molecule, far too high. The methods' agreement is therefore also counted without it. A value “on a cluster” is a hybrid's on the slab, corrected to the named method on a cluster that is cut from it, and so isn't independent of that hybrid's."], "members": [{"member": "Ge", "note": "Its first exchange was kept to paired silanols, and so may be at another site than that exchange's own record has. It lies at whichever site of one amorphous patch its own search chose, so a difference from another member can be that of their sites.", "r²SCAN+rVV10": 1.17, "HSE06-D3(BJ)": 1.35, "rev-vdW-DF2": 1.16, "RPBE": 1.4, "ωB97M-V on a cluster": 1.43}, {"member": "Zr", "note": "Its first exchange was kept to paired silanols, and so may be at another site than that exchange's own record has. It lies at whichever site of one amorphous patch its own search chose, so a difference from another member can be that of their sites.", "r²SCAN+rVV10": 0.95, "CCSD(T) on a cluster": 0.88, "HSE06-D3(BJ)": 0.92, "rev-vdW-DF2": 0.81, "RPBE": 0.82, "ωB97M-V on a cluster": 0.9}], "agreement": {"margin": 0.03, "all methods but RPBE and ωB97M-V on a cluster and CCSD(T) on a cluster": {"on_each_member's_sign": {"agree": 2, "disagree": 0}, "on_each_pair's_order": {"agree": 1, "disagree": 0}}, "all methods": {"on_each_member's_sign": {"agree": 2, "disagree": 0}, "on_each_pair's_order": {"agree": 1, "disagree": 0}}, "HSE06-D3(BJ) against r²SCAN+rVV10": {"on_each_member's_sign": {"agree": 2, "disagree": 0}, "on_each_pair's_order": {"agree": 1, "disagree": 0}, "mean_difference": 0.075, "mean_absolute_difference_as_percent_of_the_mean_size": 9.9, "mean_absolute_difference_in_changes_between_members_as_percent_of_their_mean_size": 95.5}, "rev-vdW-DF2 against r²SCAN+rVV10": {"on_each_member's_sign": {"agree": 2, "disagree": 0}, "on_each_pair's_order": {"agree": 1, "disagree": 0}, "mean_difference": -0.075, "mean_absolute_difference_as_percent_of_the_mean_size": 7.1, "mean_absolute_difference_in_changes_between_members_as_percent_of_their_mean_size": 59.1}, "RPBE against r²SCAN+rVV10": {"on_each_member's_sign": {"agree": 2, "disagree": 0}, "on_each_pair's_order": {"agree": 1, "disagree": 0}, "mean_difference": 0.05, "mean_absolute_difference_as_percent_of_the_mean_size": 17.0, "mean_absolute_difference_in_changes_between_members_as_percent_of_their_mean_size": 163.6}, "ωB97M-V on a cluster against r²SCAN+rVV10": {"on_each_member's_sign": {"agree": 2, "disagree": 0}, "on_each_pair's_order": {"agree": 1, "disagree": 0}, "mean_difference": 0.105, "mean_absolute_difference_as_percent_of_the_mean_size": 14.6, "mean_absolute_difference_in_changes_between_members_as_percent_of_their_mean_size": 140.9}}}, {"quantity": "the reaction energy, in eV", "methods_and_checks": ["Plane-wave PAW DFT on slabs in VASP 6.6.1, with no zero-point terms. A learned potential proposed the structures, r²SCAN+rVV10 converged them, and any other method is a single point on those. This sort of step missed our check against measurements. Against 4 measured apparent activation energies, of silanes with silica's OH and of water with Al–CH₃, with zero-point terms added, r²SCAN+rVV10 was off by 0.27 eV on average (31% of their mean size), and too low in 2. On the same structures the error was 0.26 eV (30%) in HSE06-D3(BJ), 0.28 eV (33%) in rev-vdW-DF2, 0.48 eV (56%) in RPBE. Of 5 differences over 0.3 eV between those cases, r²SCAN+rVV10 had the right sign in 3, and was off by 0.45 eV (55%) on average. One reference was measured in supercritical CO₂, and one is our slope through two measured rates. No barrier of a metal precursor, or on a nitride, was checked. As a rough test of energies, one molecule's ligand exchanges in r²SCAN+rVV10 released this share of a whole cycle's measured heat, which includes the film's condensation: 72% for Al₂O₃. These checks, and any counts of repeated searches, are from calculations in our DFT code, another code. On our DFT code's structures for 81 cases, VASP's barriers and energies differed from that code's by a mean 0.016 eV in r²SCAN+rVV10 (1.4% of their mean size), by 0.009 eV or less in HSE06-D3(BJ) and RPBE (under 1%), and by 0.031 eV in rev-vdW-DF2 (3%). In the 38 quickest of 64 cases that were repeated whole, r²SCAN+rVV10's values differed by a median 0.013 eV (1%). But three of those searches ended with another path or site, and had values up to fourfold, or 1.5 eV, apart. RPBE has no dispersion term, so can put a state that dispersion binds, as it does a large adsorbed molecule, far too high. The methods' agreement is therefore also counted without it. A value “on a cluster” is a hybrid's on the slab, corrected to the named method on a cluster that is cut from it, and so isn't independent of that hybrid's."], "members": [{"member": "Ge", "note": "Its first exchange was kept to paired silanols, and so may be at another site than that exchange's own record has. It lies at whichever site of one amorphous patch its own search chose, so a difference from another member can be that of their sites.", "r²SCAN+rVV10": 0.97, "HSE06-D3(BJ)": 1.08, "rev-vdW-DF2": 0.97, "RPBE": 0.71, "ωB97M-V on a cluster": 0.97}, {"member": "Zr", "note": "Its first exchange was kept to paired silanols, and so may be at another site than that exchange's own record has. It lies at whichever site of one amorphous patch its own search chose, so a difference from another member can be that of their sites.", "r²SCAN+rVV10": 0.88, "HSE06-D3(BJ)": 0.8, "rev-vdW-DF2": 0.69, "RPBE": 0.14}], "agreement": {"margin": 0.03, "all methods but RPBE and ωB97M-V on a cluster": {"on_each_member's_sign": {"agree": 2, "disagree": 0}, "on_each_pair's_order": {"agree": 1, "disagree": 0}}, "all methods": {"on_each_member's_sign": {"agree": 2, "disagree": 0}, "on_each_pair's_order": {"agree": 1, "disagree": 0}}, "HSE06-D3(BJ) against r²SCAN+rVV10": {"on_each_member's_sign": {"agree": 2, "disagree": 0}, "on_each_pair's_order": {"agree": 1, "disagree": 0}, "mean_difference": 0.015, "mean_absolute_difference_as_percent_of_the_mean_size": 10.3, "mean_absolute_difference_in_changes_between_members_as_percent_of_their_mean_size": 211.1}, "rev-vdW-DF2 against r²SCAN+rVV10": {"on_each_member's_sign": {"agree": 2, "disagree": 0}, "on_each_pair's_order": {"agree": 1, "disagree": 0}, "mean_difference": -0.095, "mean_absolute_difference_as_percent_of_the_mean_size": 10.3, "mean_absolute_difference_in_changes_between_members_as_percent_of_their_mean_size": 211.1}, "RPBE against r²SCAN+rVV10": {"on_each_member's_sign": {"agree": 2, "disagree": 0}, "on_each_pair's_order": {"agree": 1, "disagree": 0}, "mean_difference": -0.5, "mean_absolute_difference_as_percent_of_the_mean_size": 54.1, "mean_absolute_difference_in_changes_between_members_as_percent_of_their_mean_size": 533.3}}}]}